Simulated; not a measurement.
{"formula": "MnTaMoO6", "space_group": "P4_2nm", "property": "electronic permittivity and Born charges", "method": {"name": "HSE06 perturbation theory, with the ions held, on the structure from r²SCAN+U (U = 1.7 eV on Mn and 2.7 eV on Mo), in its magnetic order", "program": "dft", "known_error": "In our tests of HSE06 on 15 magnetic insulators, beside four in which it gave no value or didn't finish, the electronic permittivity was typically 6% from the measured one, and no crystal's mean error was much over 10%, except in two compounds of Eu, whose values were 20 and 51% too high, but no tested crystal had a moment on a 4d or 5d metal."}, "notes": ["The indices and the reflectance, at normal incidence, hold well below the gap and above the vibrations, and the polarisability is by Clausius and Mossotti's relation. A single permittivity is a mean over directions, and the single index and the reflectance follow from the mean electronic permittivity. The principal indices are listed lowest first, and the birefringence is their spread.", "Tensors have x along a and y in the plane of a and b, and a Born tensor is that of the atom at its site's listed position, with a row for each direction of the field. An element's sites are numbered in the structure's order.", "The structure's stability wasn't tested in HSE06.", "The values leave out spin–orbit coupling.", "The remaining notes are on the crystal's structure and ground state.", "The gap in r²SCAN+U may be too narrow, but a U on Mo or W can also open a gap in a crystal that is really a metal.", "r²SCAN+U can choose the wrong magnetic order, or give one to a crystal that really has none."], "caution": "Some of these results are doubtful; see the notes after them.", "values": {"electronic_permittivity": 6.22, "refractive_index": 2.49, "principal_refractive_indices": [2.425, 2.527, 2.527], "birefringence": 0.101, "reflectance_below_the_gap": 0.183, "electronic_polarisability_Å3_per_formula_unit": 15.8, "electronic_permittivity_tensor": [[6.38, 0, 0], [0, 6.38, 0], [0, 0, 5.88]], "born_charges_e": [{"site": "Mn", "mean": 2.68, "tensor": [[2.71, -0.09, 0], [-0.09, 2.71, 0], [0, 0, 2.62]]}, {"site": "Ta", "mean": 7.69, "tensor": [[7.67, -0.76, 0], [-0.76, 7.67, 0], [0, 0, 7.73]]}, {"site": "Mo", "mean": 7.35, "tensor": [[7.48, -1.65, 0], [-1.65, 7.48, 0], [0, 0, 7.08]]}, {"site": "O1", "mean": -2.67, "tensor": [[-2.03, -0.75, 0.09], [-0.75, -2.03, 0.09], [0.05, 0.05, -3.97]]}, {"site": "O2", "mean": -3.03, "tensor": [[-3.33, -1.91, -0.76], [-1.91, -3.33, -0.76], [-0.96, -0.96, -2.45]]}, {"site": "O3", "mean": -3.15, "tensor": [[-3.58, -2.28, 0.99], [-2.28, -3.58, 0.99], [0.76, 0.76, -2.3]]}]}, "structure": {"cell": {"a": 4.704, "c": 9.413}, "sites": [["Mn", "2a", 0, 0, 0], ["Ta", "2a", 0, 0, 0.3401], ["Mo", "2a", 0, 0, 0.6674], ["O", "4c", 0.1888, 0.1888, 0.4999], ["O", "4c", 0.2076, 0.2076, 0.8238], ["O", "4c", 0.2142, 0.2142, 0.1812]], "relaxed_in": "r²SCAN+U (U = 1.7 eV on Mn and 2.7 eV on Mo)", "starting_structure": "a calculated one from the Alexandria database"}, "ground_state": {"method": "r²SCAN+U", "program": "dft", "energy_above_hull_meV_per_atom": 41, "magnetic_order": "antiferromagnetic"}, "notes_on_the_results": {"notes": ["Where the gap without exact exchange is narrow or closed, as it is here, HSE06's electronic permittivity can be far off."]}, "run_times": {"this_property": ["HSE06 single point (36 atoms, 32 k-points, spin-polarised): 14 min on 16 vCPUs (Intel Xeon).", "HSE06 DFPT permittivity and Born charges with their ground state (36 atoms, 32 k-points, further k-points of its own for the field's response, spin-polarised): 12 min on 32 vCPUs (Intel Xeon).", "Together these used 10 vCPU-hours."]}}